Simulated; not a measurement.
{"formula": "Sr4Pd2Pt", "space_group": "R-3m", "property": "orbital make-up of the electronic states", "method": {"name": "r²SCAN, with Löwdin's projections of the states", "program": "our DFT code", "known_error": "In our tests on 61 crystals, our DFT code and VASP agreed within 0.05 eV on a centre and 1 point on a share nine times in ten, but another choice of orbitals often changes a share by 10 to 60% of itself, and typically moves a centre by 0.1 eV, or by 0.3 for an early metal's d and 0.7 for a metal's p."}, "notes": ["Our DFT code projects the states on free atoms' orbitals, made orthogonal by Löwdin's method, and our own script averages over energy, so counts and shares are approximate.", "A shell's centre is the mean energy of the middle 80% of its filled states, over all its element's atoms, and its marks are the means around their 10% and 90% points. Its count includes its share of the bonds, so a formally empty shell has one too.", "Energies are from the Fermi level, and states are counted down to −12 eV. A shell may have gaps between its marks, so its centre is a mean and needn't be a level. Weight in a distant band can pull a mark far out, and the centre too.", "Densities of states are of both spins, and are converged to about 5%, except beside narrow peaks and in dips. Those at the Fermi level are averaged over about 0.1 eV, so beside a steep edge they take in its tail.", "The rest of the states lies in shells that aren't named, such as most elements' outer s, or in no orbital, as between the atoms. Most metals' empty p shells aren't projected on, so their neighbours' counts and shares take in part of that weight.", "The empty d shell of Sr is projected on for the shares, and not for the counts.", "The d shell of Sr is wide enough to take in part of the neighbours' states, so its weight at the Fermi level can be too high.", "These states are calculated without spin–orbit coupling, which would split Pt 5d."], "caution": "The crystal's structure or ground state is in some doubt; see the notes after the results.", "structure": {"cell": {"a": 5.226, "c": 25.884}, "sites": [["Sr", "6c", 0, 0, 0.1221], ["Sr", "6c", 0, 0, 0.372], ["Pd", "6c", 0, 0, 0.2491], ["Pt", "3a", 0, 0, 0]], "relaxed_in": "r²SCAN", "starting_structure": "a calculated one from the Alexandria database"}, "values": {"filled_shells": {"Pd 4d": {"electrons_per_atom": 9.7, "centre_eV": -2.62, "lower_mark_eV": -3.1, "upper_mark_eV": -2.2}, "Pt 5d": {"electrons_per_atom": 9.5, "centre_eV": -2.67, "lower_mark_eV": -3.2, "upper_mark_eV": -1.9}}, "states_at_the_fermi_level_per_eV_per_atom": 0.41, "mean_states_per_eV_per_atom_in_ranges_from_the_fermi_level": {"−1.5 to 0 eV": 0.32, "−0.3 to 0 eV": 0.44, "0 to 0.3 eV": 0.42, "0 to 1.5 eV": 0.59}, "shares_at_the_fermi_level_percent": {"Sr 4d": 59, "Pd 4d": 6, "Pt 5d": 4, "the rest": 30}, "states_at_the_fermi_level_per_eV_per_atom_of_its_element": {"Sr 4d": 0.42, "Pd 4d": 0.09, "Pt 5d": 0.12}}, "ground_state": {"method": "r²SCAN", "program": "our DFT code", "energy_above_hull_meV_per_atom": 76, "magnetic_order": "ferromagnetic", "kind_of_order_is_decided_in_this_method": false}, "notes_on_the_results": {"notes": ["Within 1.5 eV of the Fermi level the density of states, per eV and atom and averaged over about 0.1 eV, is highest (0.91) at the upper end of that range. Within 1.5 eV of the Fermi level it is lowest (0.040) at −1.05 eV.", "The remaining notes are on the crystal's structure and ground state.", "The magnetic order is undecided, since no order with opposed spins was tried. DFT often gives a metal weak moments that the real one lacks, so this one's may not be real."]}, "run_times": {"this_property": ["Our DFT code, r²SCAN single point with density of states, 2 runs (7 atoms, 8×8×8 k-mesh, 15×15×15 k-mesh for the density of states, spin-polarised): 62 s each on 16 vCPUs (AMD EPYC).", "Of these, the runs added for the analysis of the shells (methods run: r²SCAN) used 17 vCPU-minutes.", "Of these, the runs added for the analysis of the Fermi level (methods run: r²SCAN) used 17 vCPU-minutes.", "A calculation may also rest on runs that weren't added for it."]}}